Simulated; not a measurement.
{"formula": "EuNi5P3", "space_group": "Cmcm", "property": "Mössbauer parameters", "of": {"nucleus": "151Eu"}, "method": {"name": "r²SCAN", "program": "dft", "known_error": "In our tests its isomer shifts missed 26 measured ones by 1.3 mm/s on average, of a range of 14."}, "notes": ["The parameters are for atoms at rest. Velocities are for the γ ray of 21.54 keV. The coupling is eQVzz, for the ground level's tabulated quadrupole moment Q of +903 mb (Stone, IAEA, INDC(NDS)-0833, 2021).", "The isomer shift is against EuF₃, from the density at the nucleus by a straight line that is fitted to the measured shifts of 26 sites. It spreads the shifts of Eu(II) about half as widely again as they are measured. For Eu(III) it has held only in oxides and a fluoride. Beside Cl and Br, r²SCAN left that ion partly divalent, and its shift 4 mm/s too low. We haven't compared this nucleus's calculated couplings with measured ones.", "Spin–orbit coupling is left out, which can move the gradients at and beside Eu. In our tests it moved some heavy elements' by next to nothing, and Bi's in Bi₂Se₃ by over half.", "The gradients are those of the magnetic state, whose order, uneven filling of the orbitals or slight distortion can give a site a gradient or an asymmetry that the structure's symmetry forbids.", "In a metal, Eu that is really trivalent or of intermediate valence can come out too nearly divalent, with a shift that is several mm/s too low.", "The remaining notes are on the crystal's structure and ground state.", "r²SCAN puts Eu's filled 4f levels too high, which narrows the gap of a compound of divalent Eu or closes it, and its volume can be 5% too small. It also binds trivalent Eu too weakly, by about 0.6 eV for each Eu atom beyond its usual error, in our test against measurement.", "r²SCAN can choose the wrong magnetic order in a metal."], "caution": "The crystal's structure or ground state is in some doubt; see the notes after the results.", "structure": {"cell": {"a": 3.573, "b": 11.609, "c": 11.422}, "sites": [["Eu", "4c", 0, 0.1614, 0.25], ["Ni", "4a", 0, 0, 0], ["Ni", "8f", 0, 0.1981, 0.5684], ["Ni", "8f", 0, 0.4493, 0.1448], ["P", "4c", 0, 0.8833, 0.25], ["P", "8f", 0, 0.3815, 0.5398]], "relaxed_in": "r²SCAN", "starting_structure": "a calculated one from the Materials Project"}, "values": {"sites": {"Eu": {"isomer_shift_mm_per_s": -8.9, "quadrupole_coupling_mm_per_s": 3.01, "Vzz_1e21_V_per_m2": 2.4, "asymmetry": 0.03, "Vzz_axis": "along a"}}}, "ground_state": {"method": "r²SCAN", "program": "dft", "energy_above_hull_meV_per_atom": 0, "magnetic_order": "antiferromagnetic", "kind_of_order_is_decided_in_this_method": false}, "notes_on_the_results": {"notes": ["No hyperfine field is given, since in our tests at Eu and Gd its contact part was 3 to 8 times the whole measured field.", "The remaining notes are on the crystal's structure and ground state.", "The magnetic order is undecided, since the lowest states are too close to rank with confidence."]}, "run_times": {"this_property": ["r²SCAN single point with electric field gradients, 2 runs (36 atoms, spin-polarised): 2.2 min (108 k-points) and 4.0 min (224 k-points) on 16 vCPUs (AMD EPYC)."]}}